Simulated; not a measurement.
{"formula": "InHfS2", "space_group": "P3m1", "property": "Bader charges", "method": {"name": "r²SCAN+rVV10, with Bader's analysis of the density", "program": "our DFT code", "known_error": "In our tests on over 100 crystals, our DFT code's and VASP's mean charges of an element differed by 0.01 e in the median, and by about 0.3 e at most, in perchlorates, where our DFT code's match a calculation with all the electrons."}, "notes": ["A Bader charge is not an oxidation state: in a salt it's usually smaller, and in an alloy it also counts how the atoms share the space.", "Our own script averages the atoms' charges, and gives any maximum of the density on a bond between two like atoms of a non-metal or metalloid to those atoms.", "Electrons between the atoms, as in an electride, count as an atom's unless the density has a maximum there.", "The values leave out spin–orbit coupling."], "values": {"mean_charges_e": {"In": 0.33, "Hf": 2.11, "S": -1.22}, "mean_basin_volumes_Å3": {"In": 31.1, "Hf": 12.1, "S": 25.6}}, "structure": {"cell": {"a": 3.533, "c": 8.744}, "sites": [["In", "1a", 0, 0, 0], ["Hf", "1b", "1/3", "2/3", 0.4998], ["S", "1a", 0, 0, 0.6724], ["S", "1c", "2/3", "1/3", 0.3281]], "relaxed_in": "r²SCAN+rVV10", "starting_structure": "a calculated one from the Alexandria database"}, "ground_state": {"method": "r²SCAN+rVV10", "program": "our DFT code", "energy_above_hull_meV_per_atom": 58, "magnetic_order": "none"}, "run_times": {"this_property": ["Our DFT code, r²SCAN+rVV10 single point with Bader charges (4 atoms, 2,888 k-points): 83 s on 4 vCPUs (Intel Xeon)."]}}